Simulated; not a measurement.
{"formula": "Ta6RhPd", "space_group": "Pm-3", "property": "optical response and colour of a metal", "method": {"name": "r²SCAN", "program": "dft", "known_error": "In our tests on 21 metals, its reflectance near 633 nm missed the measured one by 4 percentage points in the median, but by 19 to 28 in copper, TiN and AuAl₂, and in an earlier test by 38 in VN."}, "notes": ["The spectrum is that of independent particles, without local fields or spin–orbit coupling. The free electrons' damping isn't calculated, but taken as 0.1 eV. The transitions between bands are smeared by 0.1 eV, and their lifetimes, which would smooth peaks and dips, are left out.", "A reflectance is a flat surface's at normal incidence, and the colour is that of its mirror reflection in daylight. They and ε are means over polarisations. The film is free-standing and has that mean ε, and the sunlight is AM1.5G. The sphere is far smaller than the wavelength, and a value for a range is a mean over photon energy.", "The lowest plasmon is taken as the first energy at which ε₁ rises through zero with an ε₂ under 2, or under 5 if that zero is sharp. The strongest peak of energy loss can lie far higher. Over 8 eV ε₁ often grazes zero, so the plasmon can be many eV wide, and another zero could have counted. Its energy hasn't been tested against measurement."], "structure": {"cell": {"a": 5.15}, "sites": [["Ta", "6f", 0.2489, 0, 0.5], ["Rh", "1a", 0, 0, 0], ["Pd", "1b", 0.5, 0.5, 0.5]], "relaxed_in": "r²SCAN", "starting_structure": "a guess, made by putting other elements into a known structure and scaling its cell"}, "values": {"unscreened_plasma_energy_of_free_electrons_eV": 2.93, "lowest_plasmon_eV": 20.97, "interband_onset_eV": null, "reflectance_percent": {"450 nm": 68, "550 nm": 64, "633 nm": 64, "650 nm": 64}, "permittivity_at_633_nm": {"ε1": -2.0, "ε2": 37}, "interband_ε2": {"0.5 eV": 105, "0.75 eV": 65, "1 eV": 55, "1.25 eV": 48, "1.5 eV": 45, "2 eV": 36, "3 eV": 16, "5 eV": 9.5}, "plasmonic_quality_−ε1/ε2_at_633_nm": 0.05, "colour_CIELAB": {"L*": 84, "a*": -1, "b*": -3, "C*": 3}, "sunlight_absorbed_by_an_opaque_piece_percent": 34, "daylight_through_a_10_nm_film_percent": 11, "absorption_of_a_small_sphere_in_water_um2_per_um3": {"400 to 700 nm": 9.5, "700 to 1350 nm": 3.0}, "mean_interband_ε2_from_800_to_2500_nm": 60}, "ground_state": {"method": "r²SCAN", "program": "dft", "energy_above_hull_meV_per_atom": 21, "magnetic_order": "none"}, "notes_on_the_results": {"notes": ["The mean ε₁ first rises through zero at 0.34 eV, but with an ε₂ of 142 that is too damped to count as a plasmon. The lowest zero that is sharp, or has little loss, is the plasmon at 20.97 eV.", "Up to 8 eV, the mean ε₂ of the transitions between bands has a local peak of 11 at 5.6 eV. It is already over 1 at 0.3 eV, the lowest energy that is looked at, so no onset is given. A clear window, in which it stays under 1 just above the plasmon, is looked for only where the plasmon lies under 5 eV.", "The absorption of a small sphere of it in water has no strong, clear peak between 0.5 and 5 eV, but rises to 48 μm² per μm³ by 5 eV. The sphere's plasmon needs ε₁ near −3.5 and a small ε₂."]}, "run_times": {"this_property": ["r²SCAN single point with independent-particle optics (8 atoms, 432 k-points, 138 bands, k·p interpolation between the k-points): 64 s on 4 vCPUs (AMD EPYC)."]}}